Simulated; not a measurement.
{"formula": "Na3AuGe4", "space_group": "Pmmn", "property": "orbital make-up of the electronic states", "method": {"name": "r²SCAN, with Löwdin's projections of the states", "program": "our DFT code", "known_error": "In our tests on 61 crystals, our DFT code and VASP agreed within 0.05 eV on a centre and 1 point on a share nine times in ten, but another choice of orbitals often changes a share by 10 to 60% of itself, and typically moves a centre by 0.1 eV, or by 0.3 for an early metal's d and 0.7 for a metal's p."}, "notes": ["Our DFT code projects the states on free atoms' orbitals, made orthogonal by Löwdin's method, and our own script averages over energy, so counts and shares are approximate.", "A shell's centre is the mean energy of the middle 80% of its filled states, over all its element's atoms, and its marks are the means around their 10% and 90% points. Its count includes its share of the bonds, so a formally empty shell has one too.", "Energies are from the Fermi level, and states are counted down to −12 eV, or −17 for Ge 4s and Ge 4p. A shell may have gaps between its marks, so its centre is a mean and needn't be a level. Weight in a distant band can pull a mark far out, and the centre too.", "Densities of states are of both spins, and are converged to about 5%, except beside narrow peaks and in dips. Those at the Fermi level are averaged over about 0.1 eV, so beside a steep edge they take in its tail.", "The rest of the states lies in shells that aren't named, such as most elements' outer s, or in no orbital, as between the atoms. Most metals' empty p shells aren't projected on, so their neighbours' counts and shares take in part of that weight.", "These states are calculated without spin–orbit coupling, which would split Au 5d."], "values": {"filled_shells": {"Au 5d": {"electrons_per_atom": 9.6, "centre_eV": -5.14, "lower_mark_eV": -6.1, "upper_mark_eV": -4.0}, "Ge 4s": {"electrons_per_atom": 1.6, "centre_eV": -8.23, "lower_mark_eV": -12.1, "upper_mark_eV": -2.8}, "Ge 4p": {"electrons_per_atom": 2.9, "centre_eV": -3.2, "lower_mark_eV": -8.2, "upper_mark_eV": -1.1}}, "states_at_the_fermi_level_per_eV_per_atom": 0.056, "mean_states_per_eV_per_atom_in_ranges_from_the_fermi_level": {"−1.5 to 0 eV": 0.24, "−0.3 to 0 eV": 0.039, "0 to 0.3 eV": 0.064, "0 to 1.5 eV": 0.27}, "shares_at_the_fermi_level_percent": {"Ge 4p": 69, "Ge 4s": 8, "Au 5d": 2, "the rest": 20}, "states_at_the_fermi_level_per_eV_per_atom_of_its_element": {"Au 5d": 0.01, "Ge 4s": 0.009, "Ge 4p": 0.077}}, "structure": {"origin_choice": 2, "cell": {"a": 5.695, "b": 11.044, "c": 6.003}, "sites": [["Na", "2a", 0.25, 0.25, 0.0487], ["Na", "4e", 0.25, 0.0007, 0.6798], ["Au", "2b", 0.25, 0.75, 0.8168], ["Ge", "4e", 0.25, 0.6273, 0.188], ["Ge", "4f", 0.489, 0.25, 0.5417]], "relaxed_in": "r²SCAN", "starting_structure": "a calculated one from the Alexandria database"}, "ground_state": {"method": "r²SCAN", "program": "our DFT code", "energy_above_hull_meV_per_atom": 19, "magnetic_order": "none"}, "notes_on_the_results": {"notes": ["Within 1.5 eV of the Fermi level the density of states, per eV and atom and averaged over about 0.1 eV, is highest (0.49) at −1.25 eV. Within 1.5 eV of the Fermi level it is lowest (0.036) at −0.10 eV.", "The remaining notes are on the crystal's structure and ground state.", "Another structure of this formula, one built by analogy with a form of K₃AuGe₄, in space group Pmmn too, with much the same sites but 3% larger in volume, lies 5 meV per atom below the crystal."]}, "run_times": {"this_property": ["Our DFT code, r²SCAN single point with density of states (16 atoms, 144 k-points, 792-point k-mesh for the density of states): 76 s on 16 vCPUs (Intel Xeon)."]}}